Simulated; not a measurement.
{"step": "SiH2CH2CHCH2* → SiHCH2CHCH2* + H*", "face": "IrSi(011)", "about": "Part of a network of reactions for the thermal atomic layer deposition of IrSi on itself. The slab was cut from the crystal at rev-vdW-DF2's lattice (a = 5.556, b = 3.295, c = 6.265 Å), and is 7.4 Å thick, with its lowest 50% of atoms held and Si outermost. In rev-vdW-DF2 it had the lowest surface energy, by only 1 to 3%, of 38 endings of 9 low-index faces that aren't polar, each in its smallest cell, at chemical potentials midway between those of the film's equilibria with its two neighbouring solids. In rev-vdW-DF2's tests of this slab with Cl, CO and an adatom, a finer k-mesh than the energies' moved an energy of adsorption by up to 0.03 eV (1.6%), and more held layers by 0.07 eV (4.1%), where the percentages are of those energies' mean size.", "method": "Plane-wave PAW DFT in our DFT code. rev-vdW-DF2 made the structures and vibrations, from starts that learned potentials proposed, and r²SCAN+rVV10, optB88-vdW and RPBE are single points on those structures. optB88-vdW is close kin to rev-vdW-DF2, so their agreement shows little, and RPBE has no dispersion, so it binds large fragments too weakly. A star marks what is adsorbed. Each fragment is alone in its cell on a clean face, where a film that grows is crowded and rough. Energies are electronic, with no zero-point energy unless they say so. The slab is Ir48Si48, with its lowest 48 atoms held, in a cell of 1.57 nm² by 25 Å, with a dipole correction. Its k-mesh is 2×2 shifted for structures and 2×2 shifted for energies, which are extrapolated from a Gaussian smearing of 0.2 eV. Each energy had a search for lower electronic states. rev-vdW-DF2's also tested for a magnet, and the other methods have spin only where it found one. Wavenumbers are with the slab held still, so by the reduced mass the stretch of a bond to one of its atoms is too low, by up to about half where that atom is much the lighter. Reactants and products are each at their lowest found, and apart, from runs that aren't among those timed here. Atoms count as bonded within 1.22 times the sum of their covalent radii plus 0.1 Å, and hollows of different stacking aren't told apart.", "search": "The learned potential PET-MAD began 18 scans and 40 guesses with the bonds half made, and refined the lowest, which it also tried at 24 other places. Another learned potential climbed from 32 copies of the lowest tops. DFT tried 1 of the lowest paths, and a lower one may exist. Moves between sites and conformers are taken to be faster than the step. One calculator jumped between all these structures, which is the likely cause of any warning on its trajectory's energy.", "known_errors": ["Against 15 barriers of small molecules on Ru, Rh, Ir and NiAl, derived from measurements (three are those of functionals that match molecular beams, one of them RPBE), the mean absolute error was 0.41 eV (46% of the mean size) in rev-vdW-DF2, 0.50 (55%) in r²SCAN+rVV10, 0.35 (39%) in optB88-vdW and 0.16 (18%) in RPBE. On average rev-vdW-DF2 put the 7 from the gas 0.56 eV (77%) too low, the 5 splittings on the surface 0.29 eV (31%) too low and the 3 recombinations 0.28 eV (22%) too high. In rev-vdW-DF2, 29 differences between them of over 0.2 eV (0.87 on average) were 58% off, and 86% had the right sign. So rev-vdW-DF2 missed our pass mark (0.2 eV and 25%, with differences under 50% off and 85% right in sign). RPBE met it. Trends between faces are barely tested. No measured case had a halogen, a precursor or a large ligand, or was on Mo or a silicide.", "A random 162 steps were searched again on PET-MAD alone, about three times as hard and from another seed. In rev-vdW-DF2 its top was over 0.1 eV lower (about 14% of a typical barrier) in 24, and that much higher in 11. Only 10 of the lower ones were converged saddles that lead to the products, and those were at most 0.5 eV lower.", "As a test of the program alone, VASP made r²SCAN+rVV10 single points on the same structures for 1099 steps of smaller fragments without spin. Its barriers differed from our DFT code's by a mean 0.004 eV (0.6% of their mean size), and by at most 0.03."], "outcome": "The top is a saddle that was converged on DFT's forces, with a negative curvature along its mode. DFT relaxations from its two sides gave the structures before and after it. Those could stop at 0.05 eV/Å, so either may be a shelf and no true minimum.", "top_above_the_reactants_eV": {"rev-vdW-DF2": 0.29, "r²SCAN+rVV10": 0.33, "optB88-vdW": 0.32, "RPBE": 0.3, "range": "0.04 eV, 13% of their mean size (0.04 eV without RPBE)"}, "reaction_energy_eV": {"rev-vdW-DF2": -0.2, "r²SCAN+rVV10": -0.31, "optB88-vdW": -0.12, "RPBE": -0.14, "range": "0.19 eV, 99% of their mean size (0.19 eV without RPBE)", "signs": "agree"}, "rates": {"about": "By transition-state theory, at kT/h over the highest in free energy of the top and the two sides, with no tunnelling, diffusion or count of equivalent paths. Where two fragments meet, a constant is per site, and is to be multiplied by both coverages. The adsorbate's atoms vibrate harmonically on a rigid slab, with imaginary modes and those under 50 cm⁻¹ raised to that, which understates the entropy of what is loosely bound.", "°C": [200, 300, 400], "forward": {"rev-vdW-DF2_zero_point_change_to_the_top_eV": -0.06, "rev-vdW-DF2_prefactor_over_the_top_at_300_°C_per_s": "1.0e+13", "log10_rate_constant_per_s": {"rev-vdW-DF2": [10.5, 11.0, 11.3], "r²SCAN+rVV10": [10.0, 10.6, 11.0], "optB88-vdW": [10.2, 10.7, 11.1], "RPBE": [10.4, 10.9, 11.3], "range": [0.5, 0.4, 0.3], "range_without_RPBE": [0.5, 0.4, 0.3]}}, "backward": {"rev-vdW-DF2_zero_point_change_to_the_top_eV": -0.05, "rev-vdW-DF2_prefactor_over_the_top_at_300_°C_per_s": "6.6e+12", "log10_rate_constant_per_s": {"rev-vdW-DF2": [8.1, 9.0, 9.6], "r²SCAN+rVV10": [6.4, 7.6, 8.4], "optB88-vdW": [8.7, 9.5, 10.0], "RPBE": [8.7, 9.4, 10.0], "range": [2.3, 1.9, 1.6], "range_without_RPBE": [2.3, 1.9, 1.6]}}}, "in_rev-vdW-DF2": {"apart": {"SiH2CH2CHCH2*": "C to 1 Ir; C to 1 Si; Si to 2 Ir; H to 1 Ir", "SiHCH2CHCH2*": "C to 1 Ir; C to 1 Si; Si to 2 Ir", "H*": "H to 1 Ir"}, "along_the_path": {"before": {"eV_against_the_top_on_the_structures_mesh": -0.29, "parting_Si9–H10_Å": 1.78, "bonded": "C to 1 Ir; C to 1 Si; Si to 2 Ir; H to 1 Ir"}, "top": {"eV_against_the_top_on_the_structures_mesh": 0.0, "parting_Si9–H10_Å": 2.53, "bonded": "C to 1 Ir; C to 1 Si; Si to 2 Ir; H to 1 Ir"}, "after": {"eV_against_the_top_on_the_structures_mesh": -0.2, "parting_Si9–H10_Å": 3.79, "bonded": "C to 1 Ir; C to 1 Si; Si to 2 Ir; H to 1 Ir"}}, "at_the_top": {"bonds_to_the_slab_Å": {"C1–Ir(s)": [2.2], "C4–Si(s)": [1.91], "Si9–Ir(s)": [2.36, 2.42], "H10–Ir(s)": [1.71]}, "own_bonds_Å": {"C1–C4": 1.53, "C4–C6": 1.53, "C6–Si9": 1.9, "Si9–H11": 1.5}, "bader_charge_e": 0.02, "bader_charges_e": {"C1": -0.13, "C4": -0.6, "C6": -0.66, "Si9": 2.09}, "work_function_eV": {"clean": 4.95, "with_it": 4.6}, "d_band_centre_of_the_bonded_atoms_when_clean_eV": -2.12, "largest_move_of_a_slab_atom_Å": 0.31, "wavenumbers_cm-1": "311i 152 159 196 245 305 346 395 462 483 564 581 617 685 712 798 876 942 1039 1049 1061 1136 1172 1256 1375 1401 1610 2094 2905 2938 2948 2962 3023", "structure_Å": "C1 0.00 0.00 1.47; H2 -0.72 -0.65 1.98; H3 1.00 -0.42 1.61; C4 -0.07 1.46 1.90; H5 -0.96 1.64 2.53; C6 1.20 2.03 2.55; H7 1.65 1.31 3.27; H8 0.95 2.93 3.14; Si9 2.50 2.66 1.31; H10 2.62 0.24 0.57; H11 3.41 3.59 2.06; Ir(s) -0.53 -0.29 -0.64; Si(s) -0.41 2.14 0.16; Ir(s) 1.60 3.26 -0.78; Ir(s) 3.60 1.30 -0.35"}}, "run_times": ["a search for a fragment's poses with the learned potential PET-MAD (107 atoms): 618 s on 16 vCPUs (AMD EPYC).", "a search for a step's saddles with the learned potential PET-MAD (107 atoms): 1,536 s on 16 vCPUs (Intel Xeon).", "rev-vdW-DF2 search for a saddle and its ends in our DFT code, with the learned potential PET-MAD choosing the steps (107 atoms): 553 s on 16 vCPUs (AMD EPYC).", "rev-vdW-DF2 relaxation of a slab in our DFT code (96 atoms): 55 s on 16 vCPUs (AMD EPYC).", "rev-vdW-DF2 single point on a slab in our DFT code, with a search for lower electronic states, 3 runs (96 to 107 atoms): 29 to 266 s each on 16 vCPUs (AMD EPYC).", "r²SCAN+rVV10 single point on a slab in our DFT code, with a search for lower electronic states, 2 runs (96 to 107 atoms): 116 to 146 s each on 16 vCPUs (AMD EPYC).", "optB88-vdW single point on a slab in our DFT code, with a search for lower electronic states, 2 runs (96 to 107 atoms): 31 to 52 s each on 16 vCPUs (AMD EPYC, Intel Xeon).", "RPBE single point on a slab in our DFT code, with a search for lower electronic states, 2 runs (96 to 107 atoms): 21 to 44 s each on 16 vCPUs (AMD EPYC, Intel Xeon).", "searches for saddles and their ends with a learned potential, and not DFT (107 atoms): 33 s on one shared H100.", "rev-vdW-DF2 force constants of an adsorbate by finite differences in our DFT code, 2 runs (107 atoms): 767 to 1,228 s each on 16 vCPUs (Intel Xeon)."]}